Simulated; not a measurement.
{"subject": "Diffusion of one Mo adatom on Ru(0001) with Pt in a quarter of its top layer", "series": ["Adatoms on Ru(0001) with Pt in a quarter of its top layer, in which the adatom changes", "Mo adatoms on Ru(0001), with a solute in a quarter of its top layer, in which the solute changes"], "substrate": "The cell has Pt₄Ru₆₀ and one adatom, in 10.79 × 10.79 Å at 60°, and is 21.9 Å high. It was cut from the hcp crystal (a = 2.697 Å in r²SCAN+rVV10, and r²SCAN+rVV10's c/a of 1.577), with close-packed rows along x, and its lowest 32 atoms are held. The added element's arrangement is a chosen model, p(2×2), and wasn't compared with others, such as mixed, clustered or misfitted ones. The clean slab was relaxed in each semilocal method, also from one random shake, which found nothing lower by over 0.02 eV. No other reconstruction was tried, whatever the real face does.", "method": {"r²SCAN+rVV10": "Plane-wave PAW in the DFT code, with a cutoff of 570 eV (the middle of a smooth one), 3 × 3 k-points centred on Γ, Gaussian smearing of 0.15 eV extrapolated to zero, and a dipole correction. Sites and saddles were run without spin, unless a test of each found a lower magnetic state. Each site and saddle is converged to 0.03 eV/Å on DFT's own forces, and each saddle's DFT curvature along its path is negative or nearly zero, unless a doubt says otherwise. Forces had an SCF tolerance of 1e-6 eV an atom, which is looser than the default. Each energy had the default, and the program's search for lower electronic states.", "PBEsol": "Converged in the same way at its own lattice constant (-0.2%), with a cutoff of 420 eV. Its points began at r²SCAN+rVV10's, and it had no search of its own for other sites or paths.", "RPBE": "Converged in the same way at its own lattice constant (+1.4%), with a cutoff of 420 eV. Its points began at r²SCAN+rVV10's, and it had no search of its own for other sites or paths.", "search": "The learned potential PET-MAD-S v1.6.0 and then PET-OMAD-S v1.0.0, corrected to this case's 14 r²SCAN+rVV10 points, proposed the structures. From 9 unlike places it found 3 sites and traced 1 path between sites, and 1 exchange with one surface atom, of which DFT followed the lowest if it came within about 0.6 eV of the hops. Every energy here is DFT's, but which sites a saddle joins, and the stability of each point in other directions, rest on that corrected potential. An exchange that DFT didn't follow can still end far below the adatom's lowest site.", "left_out": "The energies have no zero-point or thermal part, and no spin–orbit coupling. The cell is neutral, and the surface has no defects but those named."}, "known_errors": ["No measurement on a strained, capped, alloyed or partly covered metal was compared. Against 87 measured barriers on flat faces, mostly of metals, r²SCAN+rVV10's median error is 26% (0.08 eV), more often too high than too low, which misses our mark of 20%. Between cases that share an adatom or a substrate and differ by over 0.1 eV, it has the right order in 169 of 186 pairs, with a mean error of 47% of the mean difference. The measurements have errors too, and those of different laboratories sometimes differ severalfold. On the 67 that all three have, the median errors are 25% in r²SCAN+rVV10, 26% in PBEsol and 19% in RPBE.", "Against 26 measured adsorption energies of metal atoms, nearly all on metals, r²SCAN+rVV10's median error is 26% (0.53 eV; always guessing the measured median gives 15%), and it binds too strongly in 21. That misses our mark of 10%.", "A harder search from other starts, begun on another potential, was made for 24 random cases of this sort. It changed none of 31 barriers by over 0.03 eV, and 2 more had a value in only one of the searches. Rearranged structures are only met by chance, and it met one over 0.1 eV below the usual search's lowest in 1 of those cases. In one its lowest site was 1.6 eV (20%) higher.", "In 15 random cases on flat metals, two more layers with a finer k-mesh and more vacuum changed barriers by a mean of 0.01 eV (2% of their mean size) and at most 0.03 eV, and adsorption energies by a mean of 0.04 eV (1% or less of their mean size) and at most 0.14 eV. In 1 case the larger cell gave no barrier. In one more the two cells' lowest sites were unlike structures, 2.8 eV apart.", "In 11 random cases on flat metals, a wider cell changed barriers by a mean of 0.01 eV (3% of their mean size) and at most 0.07 eV, and adsorption energies by a mean of 0.04 eV (1% of their mean size) and at most 0.11 eV. In one more the two cells' lowest sites were unlike structures, 1.1 eV apart."], "meanings": "An adsorption energy is from the clean slab and the free atom, and is negative where the atom binds. A barrier for hopping is the highest saddle on the lowest route that was found from the adatom's lowest site to a copy of it, less that site's energy. A structure counts as rearranged, and not as a site, if an atom of the slab has left its place, or if the adatom lies over 2 Å below where it would touch the slab from above (by covalent radii).", "doubts": ["Some of these results are doubtful; see the notes after them."], "energies_eV": {"barrier for hopping, in the easiest direction": {"r²SCAN+rVV10": 1.183, "PBEsol": 1.147, "RPBE": 1.09}, "adsorption energy": {"r²SCAN+rVV10": -4.927, "PBEsol": -6.006, "RPBE": -4.69}}, "agreement_between_methods": ["The barrier for hopping spans 0.093 eV among these 3 methods, or 8% of their mean size.", "The adsorption energy spans 1.316 eV among these 3 methods, or 25% of their mean size.", "They agree on the sign of each energy that more than one of them gives."], "rates_per_second": {"about": "At 25, 100, 250 and 400 °C, for crossing one copy of that saddle from the site that its barrier counts from, by transition-state theory with no tunnelling or recrossing. Every method takes r²SCAN+rVV10's prefactors, which treat the adatom alone, on a held slab, as a quantum harmonic oscillator. The prefactors haven't been checked against measurements, and an error of 0.1 eV in a barrier changes a rate 49-fold at 25 °C and 5.6-fold at 400 °C.", "hopping, in the easiest direction": {"prefactor": "2.3e12, 2.3e12, 2.3e12, 2.3e12 (from vibrations of 3.4, 3.4 and 7.5 THz at the site, and 4.9 and 7.7 THz across the saddle)", "r²SCAN+rVV10": "2.3e-8, 2.4e-4, 9.3e0, 3.2e3", "PBEsol": "9.5e-8, 7.5e-4, 2.1e1, 6.0e3", "RPBE": "8.7e-7, 4.4e-3, 7.3e1, 1.6e4", "fastest_over_slowest": "37, 18, 7.9, 5"}}, "routes_in_r²SCAN+rVV10": {"barrier for hopping, in the easiest direction": "Routes of this height span the whole plane. On the corrected potential one of them has 2 moves, of 2.7 and 2.7 Å, and advances by (-2.7, 4.7) Å."}, "sites_and_saddles_in_r²SCAN+rVV10": {"lowest site": {"place": "an hcp hollow (above an atom of the second layer)", "nearest_neighbours_A": "3 Ru at 2.33", "height_over_the_clean_slab's_outermost_atom_A": 1.55, "most_displaced_atom_of_the_slab": "Ru, by 0.14 Å", "adatom's_Bader_charge_e": 0.58, "adatom's_Hirshfeld_moment_muB": 0.0, "change_in_the_work_function_eV": -0.67, "atoms_around_the_adatom_A": "Mo 0.00 0.00 0.00; Ru 1.46 -0.84 -1.61; Ru -1.46 -0.84 -1.61; Ru 0.00 1.69 -1.61; Pt 2.72 1.57 -1.54; Pt 0.00 -3.14 -1.54; Pt -2.72 1.57 -1.54; Ru 0.00 0.00 -3.76"}, "saddle of the hop": {"energy_over_the_lowest_site_eV": 1.183, "place": "0.3 Å from a bridge", "nearest_neighbours_A": "1 Ru at 2.14, 1 Pt at 2.42", "height_over_the_clean_slab's_outermost_atom_A": 1.7, "most_displaced_atom_of_the_slab": "Ru, by 0.18 Å", "adatom's_Bader_charge_e": 0.61, "adatom's_Hirshfeld_moment_muB": 0.0, "change_in_the_work_function_eV": -0.82, "adatom's_rough_share_of_the_motion_along_the_path": 0.89, "atoms_around_the_adatom_A": "Mo 0.00 0.00 0.00; Ru -0.55 -1.14 -1.73; Pt 0.95 1.47 -1.68; Ru -1.76 1.33 -1.70; Ru 2.23 -1.00 -1.74; Ru -3.18 -1.03 -1.81; Ru 0.88 -3.36 -1.82; Ru 0.89 -0.23 -3.91; Ru -0.47 3.70 -1.81; Pt -1.82 -3.38 -1.69"}, "other site 1": {"energy_over_the_lowest_site_eV": 0.375, "place": "0.3 Å from an hcp hollow (above an atom of the second layer)", "nearest_neighbours_A": "2 Ru at 2.26, 1 Pt at 2.52", "height_over_the_clean_slab's_outermost_atom_A": 1.66, "most_displaced_atom_of_the_slab": "Ru, by 0.17 Å", "adatom's_Bader_charge_e": 0.63, "adatom's_Hirshfeld_moment_muB": 0.0, "change_in_the_work_function_eV": -0.79, "atoms_around_the_adatom_A": "Mo 0.00 0.00 0.00; Ru 1.19 -0.98 -1.66; Ru -0.25 1.51 -1.66; Pt -1.68 -0.97 -1.60; Ru 2.45 1.42 -1.77; Ru -0.26 -3.28 -1.78; Ru -2.97 1.42 -1.78; Ru -0.25 -0.15 -3.88"}}, "clean_surface": {"work_function_eV": {"r²SCAN+rVV10": 5.23, "PBEsol": 5.27, "RPBE": 4.94}, "top_layer's_d_band_centre_from_the_Fermi_level_eV": {"r²SCAN+rVV10": {"Pt": -3.02, "Ru": -1.58}}}, "free_atom": {"moment_muB": {"r²SCAN+rVV10": 6.0, "PBEsol": 6.0, "RPBE": 6.0}}, "notes_on_the_results": {"doubts": ["For the saddle of the hop, the program warned in r²SCAN+rVV10 that it couldn't rule out a lower magnetic state."]}, "run_times": ["r²SCAN+rVV10 relaxation of a bulk metal in the DFT code (2 atoms): 12 s on 8 vCPUs (AMD EPYC).", "r²SCAN+rVV10 relaxation of a clean slab (64 atoms): 907 s on 16 vCPUs (AMD EPYC).", "search for sites and paths on the learned potential PET-MAD-S v1.6.0 (65 atoms): 144 s on 8 vCPUs (AMD EPYC).", "r²SCAN+rVV10 single points that steer the search in the DFT code, 3 runs (65 atoms): 351 to 1,059 s each on 16 vCPUs (AMD EPYC, AMD EPYC 9755).", "search for sites and paths on the learned potential PET-OMAD-S v1.0.0, corrected to the DFT points so far, 2 runs (65 atoms): 131 to 135 s each on 8 vCPUs (Intel Xeon).", "r²SCAN+rVV10 points that settle a minimum, and its search for lower states, in the DFT code, 2 runs (65 atoms): 1,339 to 1,470 s each on 16 vCPUs (AMD EPYC, Intel Xeon).", "r²SCAN+rVV10 points that settle a saddle, and its search for lower states, in the DFT code (65 atoms): 2,546 s on 16 vCPUs (Intel Xeon).", "r²SCAN+rVV10 single point of a clean slab, with the search for lower states, in the DFT code (64 atoms): 1,371 s on 16 vCPUs (Intel Xeon).", "r²SCAN+rVV10 states of a free atom in the DFT code (1 atoms): 34 s on 8 vCPUs (AMD EPYC).", "r²SCAN+rVV10 single points for the adatom's vibrations in the DFT code, 2 runs (65 atoms): 441 to 609 s each on 16 vCPUs (AMD EPYC 9755, Intel Xeon).", "PBEsol relaxation of a bulk metal in the DFT code (2 atoms): 8 s on 8 vCPUs (AMD EPYC).", "PBEsol relaxation of a clean slab, 2 runs (64 atoms): 23 to 231 s each on 16 vCPUs (AMD EPYC, Intel Xeon).", "PBEsol single point of a clean slab, with the search for lower states, in the DFT code (64 atoms): 291 s on 16 vCPUs (Intel Xeon).", "PBEsol states of a free atom in the DFT code (1 atoms): 10 s on 8 vCPUs (AMD EPYC).", "PBEsol points that settle a minimum, and its search for lower states, in the DFT code (65 atoms): 584 s on 16 vCPUs (Intel Xeon).", "PBEsol points that settle a saddle, and its search for lower states, in the DFT code (65 atoms): 608 s on 16 vCPUs (Intel Xeon).", "RPBE relaxation of a bulk metal in the DFT code (2 atoms): 8 s on 8 vCPUs (AMD EPYC).", "RPBE relaxation of a clean slab, 2 runs (64 atoms): 26 to 183 s each on 16 vCPUs (AMD EPYC).", "RPBE single point of a clean slab, with the search for lower states, in the DFT code (64 atoms): 228 s on 16 vCPUs (Intel Xeon).", "RPBE states of a free atom in the DFT code (1 atoms): 9 s on 8 vCPUs (AMD EPYC).", "RPBE points that settle a minimum, and its search for lower states, in the DFT code (65 atoms): 223 s on 16 vCPUs (AMD EPYC).", "RPBE points that settle a saddle, and its search for lower states, in the DFT code (65 atoms): 1,146 s on 16 vCPUs (Intel Xeon)."]}